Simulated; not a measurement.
{"series": "Capture at the levels of Ga_Al–Ti_Al in wurtzite AlN", "what_changes": "the charge", "about": "These values are gathered from the members' own records, and the series may have further members that aren't given here. A pair of members is compared in the methods that have both. The methods disagree on it if two put it in opposite orders, each by more than any stated margin, and it's otherwise too close to tell if one is within that margin. Signs are counted likewise. A percentage is null where the mean size is within the margin. Agreement between methods doesn't show that they're right.", "quantities": [{"quantity": "the level above the valence band, in eV", "methods_and_checks": ["DFT, in supercells of 120 to 224 sites, with the screened hybrid HSE06, r²SCAN with 1/ε∞ of exact exchange (DD-r²SCAN), the middle-range hybrid HISS and plain r²SCAN. Each has its own band edges and its own curves, along the line between the two charges' minima. A small v is a vacancy. HSE06's levels passed their lab check, missing 55 measured ones, mostly in Si, Ge and GaN, by 0.13 eV on average (10% of the gap), while HISS's and r²SCAN's failed it. HSE06's differences within a host missed by 0.14 eV, nearly their own mean size, its only three in oxides were about 0.4 eV too shallow, and no gate oxide or silicon nitride was checked."], "members": [{"member": "(+1/0)", "HSE06": 3.57, "DD-r²SCAN": 3.95, "HISS": 3.7, "r²SCAN": 3.26}, {"member": "(0/-1)", "note": "Its own record has further notes.", "HSE06": 4.96, "DD-r²SCAN": 5.38, "HISS": 5.35, "r²SCAN": 4.41}], "agreement": {"margin": 0.03, "all methods": {"on_each_member's_sign": {"agree": 2, "disagree": 0}, "on_each_pair's_order": {"disagree": 0}}, "DD-r²SCAN against HSE06": {"on_each_member's_sign": {"agree": 2, "disagree": 0}, "on_each_pair's_order": {"disagree": 0}, "mean_difference": 0.4, "mean_absolute_difference_as_percent_of_the_mean_size": 9.4, "mean_absolute_difference_in_changes_between_members_as_percent_of_their_mean_size": 2.9}, "HISS against HSE06": {"on_each_member's_sign": {"agree": 2, "disagree": 0}, "on_each_pair's_order": {"disagree": 0}, "mean_difference": 0.26, "mean_absolute_difference_as_percent_of_the_mean_size": 6.1, "mean_absolute_difference_in_changes_between_members_as_percent_of_their_mean_size": 18.7}, "r²SCAN against HSE06": {"on_each_member's_sign": {"agree": 2, "disagree": 0}, "on_each_pair's_order": {"disagree": 0}, "mean_difference": -0.43, "mean_absolute_difference_as_percent_of_the_mean_size": 10.1, "mean_absolute_difference_in_changes_between_members_as_percent_of_their_mean_size": 17.3}}}, {"quantity": "the mean of the two charges' relaxation energies, in eV", "methods_and_checks": ["DFT, in supercells of 120 to 224 sites, with the screened hybrid HSE06, r²SCAN with 1/ε∞ of exact exchange (DD-r²SCAN), the middle-range hybrid HISS and plain r²SCAN. Each has its own band edges and its own curves, along the line between the two charges' minima. A small v is a vacancy. These missed their lab check: 20 in HSE06, mostly in GaN, were too large by 0.17 eV on average (53% of their mean), as an offset and not a factor, though changes within a host were good to 28%."], "members": [{"member": "(+1/0)", "HSE06": 0.86, "DD-r²SCAN": 0.9, "HISS": 0.95, "r²SCAN": 0.79}, {"member": "(0/-1)", "note": "Its own record has further notes.", "HSE06": 0.78, "DD-r²SCAN": 0.84, "HISS": 0.88, "r²SCAN": 0.73}], "agreement": {"margin": 0.03, "all methods": {"on_each_member's_sign": {"agree": 2, "disagree": 0}, "on_each_pair's_order": {"disagree": 0}}, "DD-r²SCAN against HSE06": {"on_each_member's_sign": {"agree": 2, "disagree": 0}, "on_each_pair's_order": {"disagree": 0}, "mean_difference": 0.05, "mean_absolute_difference_as_percent_of_the_mean_size": 6.1, "mean_absolute_difference_in_changes_between_members_as_percent_of_their_mean_size": 25.0}, "HISS against HSE06": {"on_each_member's_sign": {"agree": 2, "disagree": 0}, "on_each_pair's_order": {"disagree": 0}, "mean_difference": 0.095, "mean_absolute_difference_as_percent_of_the_mean_size": 11.6, "mean_absolute_difference_in_changes_between_members_as_percent_of_their_mean_size": 12.5}, "r²SCAN against HSE06": {"on_each_member's_sign": {"agree": 2, "disagree": 0}, "on_each_pair's_order": {"disagree": 0}, "mean_difference": -0.06, "mean_absolute_difference_as_percent_of_the_mean_size": 7.3, "mean_absolute_difference_in_changes_between_members_as_percent_of_their_mean_size": 25.0}}}, {"quantity": "the classical barrier to capturing an electron, in eV, where the level is in the gap and the curves give one under 2.5", "methods_and_checks": ["DFT, in supercells of 120 to 224 sites, with the screened hybrid HSE06, r²SCAN with 1/ε∞ of exact exchange (DD-r²SCAN), the middle-range hybrid HISS and plain r²SCAN. Each has its own band edges and its own curves, along the line between the two charges' minima. A small v is a vacancy. These missed their lab check: half of 16 in HSE06 were 0.12 to 2.3 eV where the measured activation energy is under 0.09, so a high one doesn't show that the real capture is slow."], "members": [{"member": "(+1/0)", "note": "HSE06's, DD-r²SCAN's, HISS's and r²SCAN's rest on an extended curve."}, {"member": "(0/-1)", "note": "Its own record has further notes.", "HSE06": 0.01, "DD-r²SCAN": 0.07, "HISS": 0.05, "r²SCAN": 0.02}]}]}